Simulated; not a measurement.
{"formula": "MgGa2Se4", "space_group": "I-4", "property": "infrared spectrum", "method": {"name": "r²SCAN+rVV10, from the harmonic vibrations at Γ and the Born charges, with the response to a field in r²SCAN", "program": "dft", "known_error": "In our tests of r²SCAN on 200 measured infrared and Raman lines of 41 crystals, half of the frequencies were within 1.6% and nine in ten within 7%, soft ones worst, but no intensity was compared with a measurement."}, "notes": ["By symmetry, the optical modes are 3A, seen in Raman spectra alone; and 5B + 5E, seen in both Raman and infrared spectra.", "Only a few kinds of bond are examined in naming a mode's motion, so it may also stretch others.", "The lines are at their harmonic, transverse frequencies. Stability away from Γ wasn't calculated. Intensities are areas, averaged over directions and for a mole of the formula as it's written. A relative one has the largest as 100, and is null where symmetry forbids the line. Brackets give the direction of the field that is absorbed. Only the main shares of the kinetic energy are given.", "The remaining notes are on the crystal's structure and ground state.", "The gap in r²SCAN+rVV10 is typically 20 to 30% too narrow, by our tests."], "caution": "The crystal's structure or ground state is in some doubt; see the notes after the results.", "values": {"infrared_active_lines": 10, "strongest_line_cm-1": 278, "its_intensity_km_per_mol": 509, "total_intensity_km_per_mol": 1606, "highest_polar_longitudinal_frequency_cm-1": 313, "lines": [{"frequency_cm-1": 81, "symmetry": "E (⊥ c)", "relative_intensity": 2, "raman_active": true, "kinetic_energy": "Se 76%, Ga 16%"}, {"frequency_cm-1": 104, "symmetry": "B (∥ c)", "relative_intensity": 2, "raman_active": true, "kinetic_energy": "Se 55%, Ga 27%, Mg 18%"}, {"frequency_cm-1": 108, "symmetry": "E (⊥ c)", "relative_intensity": 1, "raman_active": true, "kinetic_energy": "Se 57%, Ga 39%"}, {"frequency_cm-1": 122, "symmetry": "B (∥ c)", "relative_intensity": 6, "raman_active": true, "kinetic_energy": "Se 62%, Ga 37%"}, {"frequency_cm-1": 134, "symmetry": "A", "relative_intensity": null, "raman_active": true, "kinetic_energy": "Se 100%"}, {"frequency_cm-1": 181, "symmetry": "A", "relative_intensity": null, "raman_active": true, "kinetic_energy": "Se 100%"}, {"frequency_cm-1": 205, "symmetry": "A", "relative_intensity": null, "raman_active": true, "kinetic_energy": "Se 100%", "motion": "stretches Ga–Se"}, {"frequency_cm-1": 222, "symmetry": "B (∥ c)", "relative_intensity": 41, "raman_active": true, "kinetic_energy": "Se 54%, Ga 46%", "motion": "stretches Ga–Se"}, {"frequency_cm-1": 238, "symmetry": "E (⊥ c)", "relative_intensity": 67, "raman_active": true, "kinetic_energy": "Ga 51%, Se 48%", "motion": "stretches Ga–Se"}, {"frequency_cm-1": 251, "symmetry": "E (⊥ c)", "relative_intensity": 41, "raman_active": true, "kinetic_energy": "Ga 64%, Se 36%", "motion": "stretches Ga–Se"}, {"frequency_cm-1": 255, "symmetry": "B (∥ c)", "relative_intensity": 20, "raman_active": true, "kinetic_energy": "Ga 55%, Se 45%", "motion": "stretches Ga–Se"}, {"frequency_cm-1": 278, "symmetry": "E (⊥ c)", "relative_intensity": 100, "raman_active": true, "kinetic_energy": "Mg 82%, Se 18%", "motion": "stretches Mg–Se"}, {"frequency_cm-1": 291, "symmetry": "B (∥ c)", "relative_intensity": 36, "raman_active": true, "kinetic_energy": "Mg 76%, Se 19%", "motion": "stretches Mg–Se"}]}, "structure": {"cell": {"a": 5.719, "c": 10.741}, "sites": [["Mg", "2a", 0, 0, 0], ["Ga", "2b", 0, 0, 0.5], ["Ga", "2c", 0, 0.5, 0.25], ["Se", "8g", 0.2308, 0.2445, 0.6357]], "relaxed_in": "r²SCAN+rVV10", "starting_structure": "a calculated one, made by putting other elements into a structure from the Materials Project or the Crystallography Open Database and relaxing it with the learned potential PET-OMat"}, "ground_state": {"method": "r²SCAN+rVV10", "program": "dft", "energy_above_hull_meV_per_atom": 0, "magnetic_order": "none"}, "notes_on_the_results": {"notes": ["The Born charges, as means over directions and each element's atoms, are 2.02 for Mg, 2.58 for Ga and −1.79 for Se. A line's dipole needn't follow from the mean Born charges, since their principal values run from −2.42 to −1.06 for Se.", "The remaining notes are on the crystal's structure and ground state.", "Learned potentials relaxed some other structures of this formula and put them higher, and DFT didn't calculate them, so one may still be lower."]}, "run_times": {"this_property": ["r²SCAN+rVV10 finite-difference Γ-point phonons with their ground state (7 atoms, 5×5×5 k-mesh): 43 s on 16 vCPUs (AMD EPYC).", "r²SCAN DFPT permittivity and Born charges with their ground state (7 atoms, 5×5×5 k-mesh, further k-points of its own for the field's response): 78 s on 4 vCPUs (Intel Xeon Platinum 8488C).", "Together these used 17 vCPU-minutes."]}}